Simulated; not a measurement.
{"material": "I-42d SiO₂(100) on monolayer WSe₂", "what": "A dielectric film's permittivity, and the inverse capacitance of its ideal interface, calculated in r²SCAN+rVV10", "check_against_measurements": "The interface capacitance from this method failed its check against measurements, so it is only an ideal, abrupt interface's and shouldn't be taken for a real device's. On six measured capacitors it did worse than guessing, being about 60 m²/F too low for two of amorphous Al₂O₃, for which sapphire stood in, and from 7 too low to 9 too high for the others. The permittivities were far better than guessing, but also missed the bars that were set beforehand: the static one through a few crystals with soft modes, and the electronic one narrowly.", "cell": {"method": "Both lattices are from r²SCAN+rVV10 in VASP, and the channel is strained to fit the film. This is the pair's smallest fit, whose faces needn't be those that would grow. The learned potential PET-MAD, with D3's dispersion, relaxed 32 placings and chose the endings and how the two lie, on a thicker channel that was then cut to one layer. r²SCAN+rVV10 in our DFT code then relaxed the stack to 0.01 eV/Å, within any symmetry that it nearly had, and with the channel's furthest plane of atoms held where that potential left it. The DFT runs have no spin. It wasn't searched for unstable modes, and nothing tests whether the two would react.", "film": {"bulk_lattice_lengths_A": [4.886, 4.886, 7.298], "atoms": 216, "thickness_between_outer_atoms_A": 21.8, "plane_at_the_interface_before_relaxing": "4 O"}, "channel": {"bulk_lattice_lengths_A": [3.299, 3.299, 13.083], "atoms": 45, "thickness_between_outer_atoms_A": 3.4, "plane_at_the_interface_before_relaxing": "15 Se", "strain_in_the_plane": "+2.2% and −1.3%"}, "shortest_distance_across": "2.48 Å, from the channel's Se to the film's Si"}, "warnings": ["The film meets the channel with a bare cut of its crystal, whose atoms lack neighbours. A real, passivated face may lie further off, and each Å of vacuum adds 11.3 m²/F."], "definitions": "The permittivity is along the film's normal. For a film of thickness t, 1/C per area is t/(ε ε₀) plus this one interface's inverse capacitance, and a capacitor's other interface adds its own. t counts from where the film would begin if all its atoms had the density of its middle, and each Å by which that plane is moved into the film adds 11.29/ε m²/F. A negative value only means that the film acts thinner than t. The added oxide thickness is the same quantity in Å of SiO₂. The channel's quantum capacitance is left out, and is a further term in series, which can be far larger. Here t counts from 1.97 Å above the channel's highest atom. Our DFT code's own output counts t from the input's dielectric_boundary, midway between the two sides, so it prints another value.", "with_relaxed_ions": {"method": "r²SCAN+rVV10, on 3×3 k-points with 0.026 eV of Fermi–Dirac smearing. A charged sheet over the film draws in 3×10¹² electrons per cm², and the values come from a straight line through the potential's change in the film. The ions relax in its field, at 0 K, with the film free along its normal and in shear but clamped in its plane. Constant forces cancel those that the first relaxation left.", "program": "Our DFT code (PAW, 500 eV)", "known_error": "The permittivity was a median of 4% from measurements at room temperature, on 39 crystals, but four of the five measured above 30 came out 18 to 110% too high. The inverse capacitance failed its check, and in trials on about 40 stacks a thicker film, a tighter relaxation or an electrode's finer k-mesh moved it by up to 0.8 m²/F, but for one that then fell into another structure.", "warnings": ["Some of these results are doubtful; see the notes after them."], "errors_from_the_lines_bend_and_any_leak_alone": {"permittivity": 0.09, "inverse_capacitance_m2_per_F": 0.9}, "static_permittivity": 3.81, "inverse_interface_capacitance_m2_per_F": 4.6, "added_oxide_thickness_A": 1.6, "notes_on_the_results": {"warnings": ["The gate stack's results may be inaccurate because the permittivity varies by 2.4% near the middle of the film. Use a thicker film of one material.", "Relaxing the ions changes the inverse capacitance by 5 m²/F. So large a step can come from a soft shift of the whole film, which depends on this cell's own bonding."]}}, "with_frozen_ions": {"method": "r²SCAN+rVV10, on 3×3 k-points with 0.026 eV of Fermi–Dirac smearing. A charged sheet over the film draws in 3×10¹² electrons per cm², and the values come from a straight line through the potential's change in the film. The ions are frozen.", "program": "Our DFT code (PAW, 500 eV)", "known_error": "The permittivity was 5% too high on average, against 36 measured crystals. This inverse capacitance wasn't compared with measurements. A k-mesh twice as fine moved it by up to 0.3 m²/F on ten electrodes. VASP repeated it within 0.5 on five of the six stacks that had a value in both codes.", "errors_from_the_lines_bend_and_any_leak_alone": {"permittivity": 0.01, "inverse_capacitance_m2_per_F": 0.3}, "electronic_permittivity": 2.19, "inverse_interface_capacitance_m2_per_F": 9.6, "added_oxide_thickness_A": 3.3}, "bulk_crystal": {"method": "The dielectric response of the film's bulk crystal in r²SCAN+rVV10, along the film's normal, at 0 K and in a fixed cell", "program": "our DFT code", "known_error": "Against measurements, the electronic value was 5% too high on average (41 crystals). The static one was a median of 5% off (43), but up to 60% too high where a mode is soft, and over three times too high in rutile.", "pressure_at_this_lattice_GPa": -0.3, "static_permittivity": 3.75, "electronic_permittivity": 2.2}, "structure": {"about": "As relaxed above. The first 216 atoms are the film's.", "cell_in_the_plane_A": [[-9.771, 0.0], [-4.886, -14.596]], "symbols": "O O Si Si O O O O Si Si O O O O Si Si O O O O Si Si O O O O Si Si O O O O Si Si O O O O Si Si O O O O Si Si O O O O Si Si O O O O Si Si O O O O Si Si O O O O Si Si O O O O Si Si O O O O Si Si O O O O Si Si O O O O Si Si O O O O Si Si O O O O Si Si O O O O Si Si O O O O Si Si O O O O Si Si O O O O Si Si O O O O Si Si O O O O Si Si O O O O Si Si O O O O Si Si O O O O Si Si O O O O Si Si O O O O Si Si O O O O Si Si O O O O Si Si O O O O Si Si O O O O Si Si O O O O Si Si O O O O Si Si O O O O Si Si O O Se W Se Se W Se Se W Se Se W Se Se W Se Se W Se Se W Se Se W Se Se W Se Se W Se Se W Se Se W Se Se W Se Se W Se Se W Se", "positions_A": "-7.95 -2.84 33.47; -5.90 -1.05 32.75; -7.23 -2.04 32.40; -9.80 -7.74 31.80; -8.21 -0.82 31.68; -5.30 -6.47 30.94; -6.64 -2.77 31.03; -8.41 -4.67 30.31; -9.63 -5.51 29.72; -7.19 -3.69 29.85; -5.98 -4.59 29.26; -7.76 -2.76 28.64; -9.13 -6.41 28.48; -5.96 -0.98 27.89; -7.19 -1.91 27.40; -4.73 -0.06 27.40; -8.39 -1.00 26.81; -5.27 -6.48 26.04; -6.66 -2.91 26.25; -8.43 -4.68 25.41; -4.77 -5.54 24.83; -7.21 -3.72 24.97; -5.99 -4.60 24.36; -7.75 -2.68 23.86; -9.13 -6.41 23.55; -5.94 -0.95 23.05; -7.17 -1.89 22.58; -9.60 -7.35 22.32; -8.36 -1.01 21.94; -5.22 -6.49 21.08; -6.59 -2.99 21.54; -8.22 -4.72 20.41; -4.64 -5.59 19.87; -7.00 -3.69 20.15; -5.76 -4.49 19.49; -7.43 -2.48 19.17; -9.01 -6.43 18.57; -5.46 -1.51 17.67; -7.00 -1.99 17.70; -9.55 -7.26 17.28; -7.89 -0.72 17.27; -5.05 -6.23 16.12; -7.29 -3.23 16.72; -9.27 -3.96 15.01; -5.31 -5.24 14.86; -7.75 -3.47 15.19; -6.82 -4.70 14.73; -7.64 -2.02 14.47; -9.74 -6.14 13.50; -4.98 -1.60 12.24; -6.43 -2.19 11.75; -9.94 -7.71 13.24; -7.56 -1.04 12.10; -6.72 -3.68 11.90; -3.04 -2.93 33.35; -1.01 -1.08 32.73; -2.34 -2.05 32.35; -4.90 -7.72 31.81; -3.33 -0.78 31.72; -10.21 -6.51 30.90; -1.77 -2.68 30.92; -3.51 -4.62 30.28; -4.74 -5.49 29.73; -2.31 -3.67 29.78; -10.85 -4.59 29.24; -2.86 -2.81 28.52; -4.24 -6.42 28.51; -1.08 -0.99 27.84; -2.31 -1.89 27.32; 0.17 -0.08 27.36; -3.52 -0.95 26.80; -10.18 -6.51 26.01; -1.80 -2.82 26.10; -3.53 -4.66 25.36; -9.65 -5.55 24.82; -2.32 -3.71 24.87; -10.86 -4.61 24.33; -2.86 -2.76 23.69; -4.29 -6.43 23.57; -1.06 -0.98 22.95; -2.31 -1.88 22.45; -4.73 -7.38 22.34; -3.52 -0.93 21.93; -10.05 -6.48 21.04; -1.79 -2.86 21.29; -3.31 -4.82 20.37; -9.47 -5.55 19.85; -2.17 -3.75 19.99; -10.64 -4.52 19.42; -2.69 -2.74 18.85; -4.27 -6.50 18.59; -0.59 -1.43 17.84; -2.10 -1.94 17.58; -4.68 -7.32 17.25; -3.01 -0.64 17.30; -9.99 -6.19 16.15; -2.19 -2.91 16.31; -4.36 -3.94 15.05; -10.16 -5.29 14.82; -2.82 -3.52 14.97; -1.92 -4.78 14.58; -2.82 -2.26 13.86; -4.98 -6.07 13.50; -0.20 -1.45 13.33; -1.49 -1.98 12.53; -5.11 -7.67 13.43; -2.46 -0.66 12.19; -1.44 -3.26 11.71; -7.92 -10.38 33.18; -5.98 -8.36 32.72; -7.26 -9.38 32.26; -4.81 -0.34 31.91; -8.31 -8.15 31.66; -5.21 -13.69 31.05; -6.60 -9.88 30.80; -8.27 -11.90 30.27; -9.52 -12.78 29.81; -7.09 -10.96 29.71; -5.84 -11.88 29.25; -7.65 -10.19 28.40; -9.06 -13.84 28.68; -5.94 -8.28 27.83; -7.15 -9.18 27.25; -4.73 -7.35 27.29; -8.38 -8.26 26.77; -5.21 -13.71 26.17; -6.59 -10.00 25.97; -8.36 -11.86 25.43; -4.70 -12.84 24.91; -7.14 -11.00 24.82; -5.93 -11.96 24.35; -7.67 -10.17 23.55; -9.02 -13.82 23.84; -5.93 -8.33 22.83; -7.17 -9.23 22.33; -4.72 -0.03 22.56; -8.38 -8.28 21.85; -5.22 -13.68 21.30; -6.73 -10.14 21.07; -8.66 -11.76 20.27; -4.90 -12.81 19.99; -7.32 -10.98 19.82; -6.22 -12.08 19.41; -7.65 -10.00 18.59; -9.40 -14.03 19.07; -5.92 -8.29 17.60; -7.18 -9.23 17.24; -4.52 -0.19 17.66; -8.39 -8.27 16.74; -4.99 -13.96 16.28; -6.76 -10.38 16.18; -7.86 -12.55 15.20; -4.28 -13.11 15.10; -6.80 -11.38 14.91; -5.39 -12.07 14.55; -7.23 -10.52 13.60; -9.19 -14.50 14.09; -6.27 -8.17 14.51; -7.08 -8.94 13.28; -3.77 -1.02 13.08; -8.53 -8.37 12.90; -5.91 -8.45 12.21; -12.82 -10.37 33.21; -10.87 -8.37 32.73; -12.15 -9.39 32.27; 0.08 -0.38 31.88; -3.42 -8.16 31.66; -10.10 -13.64 31.09; -11.49 -9.92 30.83; -13.16 -11.94 30.27; -4.64 -12.80 29.78; -11.98 -10.97 29.73; -10.73 -11.88 29.25; -12.55 -10.18 28.43; -13.96 -13.83 28.62; -10.82 -8.29 27.83; -12.04 -9.19 27.27; -9.63 -7.36 27.27; -3.49 -8.26 26.79; -10.12 -13.64 26.25; -11.50 -10.04 26.01; -13.25 -11.89 25.38; -9.57 -12.82 24.97; -12.02 -11.01 24.83; -10.79 -11.95 24.36; -12.53 -10.13 23.57; -13.94 -13.81 23.72; -10.82 -8.27 22.83; -12.04 -9.20 22.35; 0.18 -0.08 22.47; -3.49 -8.27 21.86; -10.16 -13.56 21.48; -11.57 -10.13 21.11; -13.56 -11.70 20.34; -9.83 -12.85 20.07; -12.19 -10.97 19.88; -11.12 -12.10 19.46; -12.51 -9.97 18.66; -14.14 -13.81 18.85; -10.81 -8.13 17.79; -11.98 -9.15 17.36; 0.40 -0.18 17.58; -3.44 -8.27 16.77; -9.87 -13.76 16.51; -11.38 -10.23 16.31; -12.82 -12.24 15.69; -9.31 -13.23 15.10; -11.67 -11.28 15.12; -10.37 -12.11 14.62; -12.13 -10.48 13.77; -13.39 -14.08 14.00; -10.79 -8.31 14.54; -11.96 -8.90 13.52; -8.43 -1.01 13.46; -3.64 -8.26 13.64; -11.12 -8.30 12.22; -3.14 -1.85 6.01; -1.52 -2.85 7.67; -3.13 -1.87 9.32; -9.66 -13.53 6.02; -8.03 -14.52 7.69; -9.65 -13.53 9.36; -11.29 -10.61 6.04; -9.66 -11.59 7.70; -11.29 -10.60 9.36; -3.14 -7.70 6.03; -11.29 -8.67 7.70; -3.15 -7.68 9.35; -4.77 -4.77 6.01; -3.15 -5.76 7.67; -4.77 -4.78 9.34; -9.66 -1.85 6.02; -8.05 -2.85 7.68; -9.67 -1.86 9.34; -6.40 -13.53 6.03; -14.54 -14.52 7.69; -6.40 -13.54 9.35; -8.02 -10.61 6.05; -6.40 -11.59 7.70; -8.03 -10.60 9.36; -9.66 -7.70 6.02; -8.03 -8.67 7.69; -9.66 -7.67 9.34; -11.29 -4.78 6.01; -9.66 -5.76 7.66; -11.29 -4.79 9.32; -6.40 -1.84 6.01; -4.76 -2.86 7.67; -6.39 -1.85 9.29; -12.92 -13.52 6.03; -11.29 -14.48 7.69; -12.92 -13.52 9.36; -4.78 -10.61 6.05; -12.92 -11.59 7.70; -4.77 -10.60 9.36; -6.40 -7.69 6.03; -4.78 -8.67 7.69; -6.41 -7.66 9.33; -8.03 -4.76 6.00; -6.41 -5.74 7.67; -8.05 -4.79 9.34"}, "notes_on_the_results": {"warnings": ["At the interface, 1 O of the film's atoms lost at least half of their bonds within it."]}, "run_times": ["structure search with the learned potential PET-MAD and D3 (306 atoms): 783 s on 16 vCPUs (Intel Xeon).", "r²SCAN+rVV10 relaxation of the stack in our DFT code (261 atoms): 2,065 s on 32 vCPUs (AMD EPYC).", "r²SCAN+rVV10 gating of the stack with frozen ions in our DFT code (261 atoms): 1,170 s on 60 vCPUs (Intel Xeon).", "r²SCAN+rVV10 gating of the stack with relaxed ions in our DFT code (261 atoms): 12,849 s on 60 vCPUs (Intel Xeon).", "r²SCAN+rVV10 dielectric response of the bulk crystal in our DFT code (6 atoms): 30 s on 16 vCPUs (AMD EPYC)."]}